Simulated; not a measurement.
{"formula": "CrTiMoO6", "space_group": "P4_2nm", "property": "surface energy and band edges", "of": {"face": "(1 1 0)", "termination": "3 O, with Cr2Ti2Mo2O6 at 1.28 Å beneath it as cut"}, "method": {"name": "r²SCAN+U (U = 1 eV on Cr, 1.4 eV on Ti and 2.7 eV on Mo) on a slab", "program": "dft", "known_error": "Magnets with a gap are untested, and on ten faces of other crystals ionisation energies were on average 0.8 eV too low in r²SCAN and 0.4 eV off in HSE06, and up to 1.7 and 1.1 too low. No slab in those tests had a U."}, "notes": ["The slab was started in the crystal's magnetic order, and no other was tried at the face.", "The band edges are the crystal's own, and leave out the face's states in the gap.", "The moments are sizes, for each element's outermost atoms, however deep those lie. Each is within a sphere whose radius is about 0.4 of its atom's shortest bond, so a change in that bond at the face changes the value by that alone.", "The cut breaks 3.4 Cr–O (1.96 Å), 3.4 Mo–O (1.93 Å) and 3.4 Ti–O (1.96 Å) bonds per nm², for the two new faces together.", "The slab is bare and stoichiometric. A learned potential (PET-OMat) chose its cut and starting positions, from which r²SCAN+U relaxed it, with its middle held. A reconstruction may have been missed.", "The remaining notes are on the crystal's structure and ground state.", "The gap in r²SCAN+U may be too narrow, but a U on Mo or W can also open a gap in a crystal that is really a metal.", "r²SCAN+U can choose the wrong magnetic order, or give one to a crystal that really has none."], "caution": "Some of these results are doubtful; see the notes after them.", "values": {"surface_energy_J_per_m2": 0.92, "ionisation_energy_eV": 6.47, "electron_affinity_eV": 5.35, "gap_at_face_eV": 0.75, "filled_surface_states_above_valence_top_eV": 0.38, "tensile_surface_stress_averaged_over_directions_N_per_m": 1.1, "outer_atoms_move_out_from_slab_middle_A": {"O": {"least": -0.08, "greatest": 0.09}}, "moment_within_spheres_of_topmost_atoms_μB": {"Cr": 2.37, "Mo": {"least": 0.08, "greatest": 1}}, "their_moment_within_spheres_in_the_crystal_μB": {"Cr": 2.41, "Mo": 0.63}}, "structure": {"cell": {"a": 4.568, "c": 9.087}, "sites": [["Cr", "2a", 0, 0, 0], ["Ti", "2a", 0, 0, 0.3379], ["Mo", "2a", 0, 0, 0.667], ["O", "4c", 0.1961, 0.1961, 0.4954], ["O", "4c", 0.1963, 0.1963, 0.8331], ["O", "4c", 0.2014, 0.2014, 0.1662]], "relaxed_in": "r²SCAN+U (U = 1 eV on Cr, 1.4 eV on Ti and 2.7 eV on Mo)", "starting_structure": "a calculated one from the Alexandria database", "slab": {"atoms": 108, "thickness_A": 19.4, "surface_cell": {"a": 6.46, "b": 9.09, "gamma": 90.0}}}, "ground_state": {"method": "r²SCAN+U", "program": "dft", "energy_above_hull_meV_per_atom": 10, "magnetic_order": "ferromagnetic"}, "notes_on_the_results": {"notes": ["Those differ slightly, which adds to the error of any difference between the runs, and can by itself fail a check.", "A calculation of the band edges in HSE06 failed.", "The surface stress isn't converged with thickness: a thinner slab gives 1.6 N/m.", "In the slab's middle, the orbitals that have a U started from the crystal's own filling. Near its faces they went on from a thinner slab's, which had started from that too. The free atoms were slightly shaken. Some or all of the outer Mo ions ended in another filling than the crystal's. The outer ions' other fillings weren't searched, and one may lie lower."]}, "run_times": {"this_property": ["The learned potential PET-OMat, first guess at the structure, which DFT may not use (18 atoms): 10 s on 4 vCPUs (Intel Xeon).", "The learned potential PET-OMat, screening and relaxations of candidate slabs, 4 runs: from 53 s (at most 96 atoms, 1 face) to 3.6 min (at most 96 atoms, 11 faces) on 16 vCPUs (Intel Xeon), summing to 9.1 min.", "r²SCAN+U relaxation in a fixed cell (72 atoms, 6 k-points, spin-polarised, cell with vacuum, 13 steps): 34 min on 16 vCPUs (AMD EPYC).", "r²SCAN+U single point, 5 runs (18 atoms, spin-polarised): from 27 s (72 k-points) to 87 s (220 k-points) on 4 vCPUs (Intel Xeon), summing to 4.3 min.", "r²SCAN+U single point, 11 runs (spin-polarised): from 22 s (54 atoms, 8 k-points, cell with vacuum) to 20 min (144 atoms, 6 k-points, cell with vacuum) on 16 vCPUs (AMD EPYC), summing to 42 min.", "r²SCAN+U relaxation in a fixed cell, 11 runs (spin-polarised): from 19 s (18 atoms, 90 k-points, 6 steps) to 14 min (144 atoms, 9 k-points, cell with vacuum, 9 steps) on 16 vCPUs, summing to 40 min.", "r²SCAN+U single point with band energies, 3 runs (spin-polarised, cell with vacuum): from 6.5 min (90 atoms, 28 k-points, bands at 22 k-points) to 9.1 min (144 atoms, 12 k-points, bands at 14 k-points) on 16 vCPUs (AMD EPYC), summing to 23 min.", "r²SCAN+U single point with band energies (18 atoms, 75 k-points, bands at 1 k-point, spin-polarised): 23 s on 4 vCPUs (Intel Xeon).", "HSE06 single point with band energies, 2 runs (18 atoms, 75 k-points, bands at 6 k-points, spin-polarised): 63 to 69 s each on 16 vCPUs (AMD EPYC).", "PBEsol+U single point, 2 runs (18 atoms, 18 k-points, spin-polarised): 11 s each on 4 vCPUs (AMD EPYC).", "PBEsol+U search for the lowest filling of the orbitals (18 atoms, 18 k-points, spin-polarised, light settings): 39 s on 4 vCPUs (AMD EPYC).", "HSE06 single point, with its SCF unconverged (72 atoms, 6 k-points, spin-polarised, cell with vacuum): 15 min on 16 vCPUs (AMD EPYC).", "HSE06 single point, unfinished (72 atoms, 6 k-points, spin-polarised, cell with vacuum): 6.7 h on 16 vCPUs (AMD EPYC).", "HSE06 single point (54 atoms, 8 k-points, spin-polarised, cell with vacuum): 55 min on 16 vCPUs (AMD EPYC).", "HSE06 single point (90 atoms, 4 k-points, spin-polarised, cell with vacuum): 1.9 h on 32 vCPUs (AMD EPYC).", "Together these used 227 vCPU-hours.", "These runs were for 3 cuts of its faces together."]}}